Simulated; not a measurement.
{"property": "binding of a point defect to a dislocation", "host": "SiC", "host_structure": "4H", "dislocation": "basal 30° Shockley partial", "burgers_vector": "1/3⟨1-100⟩, 1.78 Å long", "line": "⟨11-20⟩", "glide_plane": "(0001)", "core": "C core", "form": "glide set, with its core atoms paired along the line", "defect": "interstitial Li", "series": ["Interstitials at the basal 30° Shockley partial (C core) in 4H-SiC, by defect", "Interstitial Li at the dislocations of 4H-SiC, by dislocation"], "definition": "The defect's energy in the perfect crystal less that at its best place found at the core, each over the same cell without it, so that a positive value means attraction. The defect is defined by the atoms added and removed, and may take any shape. The main value has the Fermi level at the middle of each method's own gap, and on each side the charge that HSE06 makes stable there, among those found. The cores' own bands keep their filling.", "cell": "A periodic cell of 896 atoms, 12.3 Å long along the line, has two straight dislocations of opposite sign, joined by a ribbon of single Shockley stacking fault. Each lies 17 Å from the nearest other, and the cell was strained to cancel its mean stress, except along the line. The two cores are chemically unlike. One dislocation takes the defect.", "method": "Plane-wave PAW DFT in our DFT code, at 0 K, with no vibrations or spin–orbit coupling. Every run has a cutoff of 330 eV (the middle of its fade, and below the program's default for many elements) and Gaussian smearing of 0.01 eV. r²SCAN relaxed the structures, at its own lattice. The values in HSE06 and a dielectric-dependent r²SCAN hybrid (15.1% exact exchange, which is 1/ε∞ in r²SCAN) are single points on those. Each supercell's energy follows our DFT code's search for lower electronic states, magnetic ones included. The reference is a perfect supercell of 896 atoms with the same length along the line. Forces are under 0.02 eV/Å, at the k-point (¼, ¼, ¼). Charged cells have Kumagai and Oba's correction, with r²SCAN's static permittivity (a mean of 10.0), and the two cells are aligned by the potential at the atoms farthest from the cores. A charge counts only where our own test finds its carriers bound to the defect, and not spread through the cell or along a core. A carrier that only a hybrid's own relaxation would trap is missed.", "search": "At the core the learned potential PET-MAD made 96 relaxations, from unlike hollows and other places and from random leaps. At each charge of the main search another learned potential relaxed 76 starts. In 184 more in all, the interstitial had changed places with a near atom. DFT relaxed 22 structures: the lowest of those, and at other charges its own lowest and some with a bond opened. The perfect crystal was searched likewise, with 6 in DFT.", "known_errors": "This kind of calculation missed its small check against measurements. In Si, r²SCAN binds neutral O 44% and neutral B 90% more strongly than measured, and neutral Au 53% more weakly, though measurements average over sites. A weaker check of sites, mostly against images of nitride alloys, passed with 9 of 10: in eight cases in GaN, AlN and diamond (four from one experiment) r²SCAN puts the solute on the observed side of the core, as its size alone would, and in GaN it picks the dislocation that gathers more Al, but not the one that gathers more Mg. Binding energies in other hosts, and the charge levels, are unchecked. In 15 repeats, a cell with 1.8 times the atoms changed r²SCAN's binding by 0.025 eV (3%) on average, and by up to 0.08 eV (20%) for a charged dopant in GaAs. In 5, a longer line changed it by 0.016 eV (1%) on average. In 29 random cases, two searches from different seeds, one twice as wide and neither with exchanges of atoms, gave main values within 0.05 eV in 25. For a vacancy and an interstitial in SiC they differed by 0.6 and 0.7 eV (19 and 66%). In 6 cases the energy at some charge differed by over 0.1 eV, so the other charges and the levels are less sure. On 67 bindings in 14 semiconductors, r²SCAN in VASP differed by 0.024 eV (2%) on average, and at most by 0.18 eV (43%), for Cu in InP. That leaves out five in which VASP ended in another spin state, and those in which it gave no value. In 58 tests of r²SCAN, PBEsol and RPBE on small cells, these settings gave forces within 0.5% of those at 600 eV with the default cores.", "charge": {"at_the_core": 1, "in_the_perfect_crystal": 1}, "binding_energy_eV": {"r²SCAN": 0.54, "HSE06": 0.5, "dielectric-dependent r²SCAN hybrid": 0.51}, "agreement": "All find attraction. They span 0.04 eV, or 8% of their mean size.", "by_charge": {"+3": {"r²SCAN at the core": "changes the other dislocation's bonds, probably by passing carriers to it", "r²SCAN in the perfect crystal": "leaves holes in a band"}, "+1": {"r²SCAN at the core": "5 C + 5 Si at 2.15–2.58 Å, 0.0 μB", "r²SCAN in the perfect crystal": "4 C + 6 Si at 1.89–2.27 Å, 0.0 μB", "binding_eV": {"r²SCAN": 0.54, "HSE06": 0.5}}, "0": {"r²SCAN at the core": "4 C + 3 Si at 1.93–2.36 Å, 1.0 μB", "r²SCAN in the perfect crystal": "leaves electrons in a band"}, "−1": {"r²SCAN at the core": "4 C + 4 Si at 1.99–2.36 Å, 0.0 μB", "r²SCAN in the perfect crystal": "leaves electrons in a band"}, "−3": {"r²SCAN at the core": "leaves electrons in a band", "r²SCAN in the perfect crystal": "not calculated"}}, "charge_levels": {"about": "Transitions between the charges that count, in eV above the perfect crystal's valence edge, so with no shallow, hydrogen-like ones. HSE06 has only the charges that r²SCAN makes stable in or near its gap, at the core or in the crystal. The core's are given only within the window in which the clean core stays neutral, as judged by the clean array's bands and by opening a bond to trap two carriers. Here it's narrowed by a deeper trap, which separate runs found by relaxing a guest's charged form without the guest.", "r²SCAN": {"crystal's_gap": 2.61, "in_the_perfect_crystal": "none found", "window": [0.44, 1.7], "at_the_core": {"+1/0": 1.05, "0/−1": 1.32}, "binding_eV_with_the_Fermi_level_at_the_window's_ends": [0.54, 1.57]}, "HSE06": {"crystal's_gap": 3.14, "in_the_perfect_crystal": "none found", "window": [0.46, 2.39], "at_the_core": {"+1/−1": 1.69}, "binding_eV_with_the_Fermi_level_at_the_window's_ends": [0.5, 1.91]}}, "by_place": {"about": "r²SCAN's binding at each unlike place that it relaxed, with the charge +1 there and in the perfect crystal.", "columns": ["x from the core's middle (Å)", "y", "the clean site's volume (% over the crystal's)", "nearest atoms", "binding (eV)"], "rows": [[0.1, -0.7, 1.5, "5 C + 5 Si at 2.15–2.58 Å", 0.54], [0.4, 1.2, 5.5, "4 C + 4 Si at 2.04–2.49 Å", 0.46], [0.3, 1.3, 4.3, "5 C + 3 Si at 1.93–2.38 Å", 0.37], [1.3, 4.0, 2.5, "4 C + 6 Si at 1.90–2.35 Å", 0.13]]}, "structures_in_r²SCAN": {"about": "Of the main states. Atoms are given in Å from the guest, with z along the line, and at the core y normal to (0001). The crystal's nearest neighbours are 1.89 Å apart. An interstitial's clean site is the six nearest atoms of the clean cell. A Löwdin charge depends on its basis, and suits only a comparison of the two places.", "clean_core": {"period_ang": 6.16, "in_6.16_ang_of_line": {"rings_of_3_4_5_or_7_atoms": {"5": 3}, "atoms_without_their_four_usual_neighbours": {"C bonded to 1 C and 3 Si": 2}}, "shortest_and_longest_bonds_ang": {"Si–C": [1.81, 1.98], "C–C": [1.74, 1.74]}, "least_and_greatest_bond_angle_deg": [89, 128]}, "at_the_core": {"ang_from_the_core's_middle": 0.7, "side": "the extra half-plane's (compressed)", "clean_site's_Voronoi_volume_percent_over_the_crystal's": 1.5, "electron's_potential_energy_at_the_clean_site_over_the_far_atoms'_eV": -0.27, "nearest_atoms": "5 C + 5 Si at 2.15–2.58 Å", "host_atoms_that_moved_over_0.3_bonds": 0, "Lowdin_charge_e": 0.8, "moment_added_to_the_cell_muB": 0.0, "charge_correction_eV": 0.07, "atoms": ["Li 0.00 0.00 0.00", "C -0.14 0.14 -2.14", "C 0.67 -2.15 0.05", "C -0.14 0.16 2.24", "C 2.26 0.32 -0.18", "Si 1.50 0.98 1.47", "Si -0.15 -1.72 -1.62", "Si -1.78 0.95 -1.36", "Si -0.16 -1.70 1.75", "C -2.52 0.30 0.28", "Si 1.50 0.95 -1.88", "Si -1.78 0.94 1.96", "Si 2.45 -1.57 -0.08", "Si -2.72 -1.60 0.22", "C 1.24 2.82 1.01", "C -1.91 -2.25 -1.37", "C -1.54 2.79 -0.92"]}, "in_the_perfect_crystal": {"nearest_atoms": "4 C + 6 Si at 1.89–2.27 Å", "host_atoms_that_moved_over_0.3_bonds": 0, "Lowdin_charge_e": 0.79, "moment_added_to_the_cell_muB": 0.0, "charge_correction_eV": 0.07, "atoms": ["Li 0.00 0.00 0.00", "C -0.89 0.63 1.54", "C 0.00 -1.89 0.00", "C -0.89 0.63 -1.54", "C 1.78 0.63 0.00", "Si 0.92 1.31 1.60", "Si 0.92 1.31 -1.60", "Si -0.92 -1.31 1.60", "Si -0.92 -1.31 -1.60", "Si -1.85 1.31 0.00", "Si 1.85 -1.31 0.00"]}}, "run_times": ["r²SCAN relaxation of the host alone in the dipole's cell, with a search for lower electronic states, in our DFT code (896 atoms): 552 s on 32 vCPUs (AMD EPYC).", "a search of a defect's sites and shapes, with the learned potential PET-MAD, 2 runs (896 atoms): 393 to 616 s each on 16 vCPUs (AMD EPYC).", "r²SCAN relaxation of the defect in the dipole's cell, with a search for lower electronic states, in our DFT code, 22 runs (897 atoms): 32 to 236 s each on one H100.", "relaxations with a learned potential, and not DFT, 13 runs (897 atoms): 10 to 59 s each on one shared H100.", "r²SCAN relaxation of the host after the guest has left, in the dipole's cell, with a search for lower electronic states, in our DFT code, 2 runs (896 atoms): 35 to 38 s each on one H100.", "HSE06 single point of the defect in the dipole's cell, with a search for lower electronic states, in our DFT code, 3 runs (897 atoms): 62 to 67 s each on one H100.", "HSE06 single point of the host alone in the dipole's cell, with a search for lower electronic states, in our DFT code (896 atoms): 57 s on one H200.", "r²SCAN relaxation of carriers that the clean core traps, in the dipole's cell, with a search for lower electronic states, in our DFT code, 2 runs (896 atoms): 652 to 792 s each on 32 vCPUs (AMD EPYC).", "HSE06 single point of carriers that the clean core traps, in the dipole's cell, with a search for lower electronic states, in our DFT code (896 atoms): 57 s on one H200.", "dielectric-dependent r²SCAN hybrid single point of the defect in the dipole's cell, with a search for lower electronic states, in our DFT code (897 atoms): 87 s on one H100.", "dielectric-dependent r²SCAN hybrid single point of the host alone in the dipole's cell, with a search for lower electronic states, in our DFT code (896 atoms): 78 s on one H200.", "r²SCAN relaxation of the host alone in the perfect supercell, with a search for lower electronic states, in our DFT code (896 atoms): 455 s on 32 vCPUs (AMD EPYC).", "r²SCAN relaxation of the defect in the perfect supercell, with a search for lower electronic states, in our DFT code, 6 runs (897 atoms): 31 to 66 s each on one H100.", "HSE06 single point of the defect in the perfect supercell, with a search for lower electronic states, in our DFT code (897 atoms): 63 s on one H100.", "HSE06 single point of the host alone in the perfect supercell, with a search for lower electronic states, in our DFT code (896 atoms): 61 s on one H200.", "dielectric-dependent r²SCAN hybrid single point of the defect in the perfect supercell, with a search for lower electronic states, in our DFT code (897 atoms): 86 s on one H100.", "dielectric-dependent r²SCAN hybrid single point of the host alone in the perfect supercell, with a search for lower electronic states, in our DFT code (896 atoms): 88 s on one H100."]}